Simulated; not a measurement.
{"material": "amorphous SiO₂/largely crystalline HfO₂ with an oxide layer of 75% Ta and 25% Ca", "family": "dipole layers between amorphous silica and largely crystalline hafnia", "design": {"dopant": "Ca", "codopant": "Ta", "share": 75}, "added_cations_1e14_per_cm2": {"Ca": 1.81, "Ta": 5.44}, "method": "Learned potentials made this structure. NEP89 quenched the two films, and PET-MAD relaxed them, and then, with every mass set to 25 u, melted the middle of the stack at 5000 K, held it at 3200 K for 4.5 ps, cooled it to 1400 K in 9 ps and then to 100 K, and relaxed it. r²SCAN at 500 eV (PAW, Γ point, dipole correction) then relaxed it for up to 12 steps, towards 0.12 eV/Å. Atoms tagged 0 stayed where the potentials put them, and those tagged 2 moved as one body. The undoped stacks' and crystalline oxides' values were calculated beforehand in the DFT code, with the same PAW files. A threshold shift is the vacuum step of a blank, which is the same stack with a layer of HfO₂, less this stack's.", "check_against_measurements": "This method missed its check: for six elements, differences between mean shifts were 0.32 V off, where 0.25 was allowed and predicting no change gives 0.44. That supports a large change's direction, and not its size. The other quantities are unchecked. No measured shift was compared for Ca.", "limits": "There is no silicon channel, gate metal or fixed charge, and the layer was put at the interface by hand. The potentials have no explicit long-range electrostatics. PET-MAD's energies favour large dipoles more than r²SCAN's do, so it probably exaggerates differences between layers. The slab's free faces can set its gap. The melt's height is fixed by an assumed volume for each oxide, which the added thickness mostly repeats.", "note": "This is one small glass. Its step scatters from glass to glass by 0.6 to 1.2 V, depending on the layer, so only the mean of many is a prediction. A state's shares are as the DFT code divides it among the atoms, and another division would give other shares.", "zero_of_the_shifts": "The blank only adds HfO₂ to HfO₂, which should shift nothing, yet its vacuum step lies 0.26 ± 0.05 V from that of the stack with no layer, for an unknown cause. So the zero of these shifts is unsure by about that much, and those from the blank were mostly more negative than the measured ones.", "threshold_shift_of_all_cells_V": {"mean": -0.268, "standard_error": 0.07, "cells": 128, "mean_from_the_stack_with_no_layer": -0.003}, "r2SCAN": {"vacuum_step_hafnia_less_silica_eV": -0.454, "slab_gap_eV": 3.774, "highest_filled_state_shares": {"O": 0.95, "Si": 0.0, "Hf": 0.04, "Ta": 0.0, "Ca": 0.0}, "lowest_empty_state_shares": {"O": 0.37, "Si": 0.01, "Hf": 0.01, "Ta": 0.59, "Ca": 0.01}, "threshold_shift_V": -1.376, "largest_force_left_eV_per_angstrom": 0.056, "dopants": {"Ca": {"effective_coordination_number": 5.31, "oxygen_bond_angstrom": 2.381, "share_of_its_oxygens_on_Si": 0.27, "share_of_its_oxygens_on_Hf": 0.64}, "Ta": {"effective_coordination_number": 4.53, "oxygen_bond_angstrom": 1.894, "share_of_its_oxygens_on_Si": 0.42, "share_of_its_oxygens_on_Hf": 0.33}}, "Si_O_Si_bridges": 43, "oxygens_on_one_Si": 10, "O_O_bonds": 0}, "structure_from_the_learned_potentials": {"cell_angstrom": [10.5, 10.5, 29.0], "elements": "O O Si O O Si O O O O Si Si O Si O O Si Si Si O Si O O O Si Si O O O O Si Si O O O O Si O O O O O Si O Si Si O Si O O O O Si O O O O O O O O Si O Si Si Si O O Si O O O O O Hf O O O O O O Hf Hf Hf Hf O Hf Hf O O O O O O O Hf O Hf O O O O O O Hf O Hf Hf O O Hf O Hf O O O O O Hf Hf Hf O O Hf O O O Hf O O O Hf Hf O O Hf O O O O Hf Hf O O O O O Ta O Ta O O Ta Ta O O O O O Ca Ta O O O Ta O O Ca O", "tags": "1001110011011110011100101001010001101000000101000011000101100111111101012112212121111221111122222121122112221122212211111111222211122122121122221111111111111111111111111", "positions_angstrom": [[1.324, 7.002, 9.843], [4.109, 6.675, 7.176], [1.584, 4.051, 7.699], [8.326, 3.239, 15.137], [6.68, 8.294, 12.909], [2.07, 5.628, 10.273], [2.352, 7.379, 5.422], [8.678, 5.124, 7.316], [6.29, 1.76, 8.684], [8.428, 3.459, 9.32], [1.629, 8.667, 6.143], [7.451, 8.671, 14.27], [3.359, 0.252, 12.149], [1.317, 8.53, 9.341], [9.051, 0.006, 11.698], [1.655, 8.47, 7.769], [7.398, 9.168, 8.232], [3.754, 9.702, 10.958], [9.142, 10.139, 10.148], [3.693, 5.774, 10.146], [3.836, 0.393, 6.0], [2.869, 3.189, 7.231], [0.483, 6.893, 13.816], [0.127, 3.354, 7.534], [1.117, 5.446, 13.343], [7.943, 5.652, 5.952], [7.91, 9.407, 5.132], [10.433, 9.308, 9.689], [6.96, 10.434, 7.312], [4.88, 10.193, 9.886], [5.672, 6.67, 7.595], [6.789, 10.482, 5.691], [5.194, 10.15, 5.45], [4.358, 2.089, 10.208], [6.006, 6.652, 10.978], [5.534, 3.272, 6.357], [9.704, 10.287, 13.137], [0.074, 8.82, 5.655], [6.182, 8.06, 8.291], [6.534, 6.389, 6.264], [7.602, 4.289, 5.079], [2.514, 9.981, 5.749], [3.943, 3.288, 6.001], [7.021, 1.983, 11.041], [9.007, 8.393, 5.858], [5.471, 7.481, 12.25], [3.984, 0.674, 7.606], [2.973, 6.073, 6.17], [8.116, 2.613, 6.982], [3.692, 1.853, 5.247], [6.908, 9.914, 15.04], [1.667, 4.398, 9.297], [9.042, 3.619, 7.83], [3.614, 4.779, 5.347], [7.008, 1.477, 5.046], [2.437, 9.381, 10.113], [8.846, 6.849, 5.305], [1.553, 5.369, 11.782], [7.935, 7.308, 15.129], [8.65, 8.45, 7.456], [5.913, 5.393, 8.563], [4.84, 1.061, 8.986], [8.909, 1.019, 9.329], [7.655, 2.041, 9.555], [5.523, 2.598, 11.275], [5.294, 5.472, 10.116], [4.501, 9.473, 16.647], [5.627, 4.17, 10.981], [7.038, 2.917, 5.816], [7.786, 9.337, 9.772], [1.665, 5.462, 6.921], [5.338, 2.297, 12.85], [0.463, 5.974, 23.947], [6.686, 5.973, 20.07], [2.632, 4.174, 19.77], [8.103, 7.715, 21.938], [5.383, 0.72, 22.134], [9.048, 8.933, 13.781], [8.147, 2.463, 23.893], [4.03, 9.435, 20.259], [0.458, 2.474, 23.952], [5.358, 9.499, 18.597], [2.549, 7.684, 19.876], [0.004, 5.986, 18.59], [5.241, 6.005, 18.535], [0.456, 9.476, 23.954], [6.855, 4.214, 23.52], [7.807, 7.73, 19.855], [9.276, 9.524, 20.248], [1.891, 10.217, 17.816], [4.851, 6.591, 13.473], [6.427, 7.736, 18.302], [8.103, 4.212, 21.935], [8.147, 9.46, 23.899], [5.382, 4.219, 22.13], [1.605, 7.725, 23.525], [0.132, 0.722, 22.136], [2.712, 0.608, 19.788], [2.853, 7.731, 21.938], [3.964, 2.519, 20.29], [9.486, 0.716, 18.233], [8.103, 0.711, 21.94], [5.382, 7.722, 22.132], [6.745, 0.529, 18.182], [5.317, 2.516, 18.49], [0.13, 7.724, 22.138], [4.267, 2.47, 22.419], [6.854, 7.715, 23.523], [4.205, 0.818, 18.462], [6.73, 2.454, 19.925], [1.603, 0.724, 23.528], [8.152, 5.959, 23.893], [9.518, 2.469, 22.422], [9.256, 2.506, 20.205], [5.706, 2.468, 23.947], [2.898, 9.476, 23.898], [3.97, 5.959, 20.221], [1.415, 9.443, 20.101], [7.816, 4.25, 19.831], [0.035, 9.36, 18.521], [10.426, 2.668, 18.423], [2.83, 7.134, 15.818], [4.013, 4.169, 18.302], [7.978, 0.681, 19.805], [2.854, 4.222, 21.934], [2.904, 5.974, 23.888], [2.901, 2.477, 23.896], [9.52, 5.968, 22.421], [1.176, 4.305, 18.288], [9.246, 7.725, 18.446], [3.845, 7.758, 18.312], [9.516, 9.471, 22.425], [6.852, 0.714, 23.525], [6.518, 4.346, 18.174], [5.71, 5.968, 23.944], [4.27, 5.971, 22.416], [9.244, 5.911, 20.265], [0.132, 4.219, 22.136], [9.117, 4.283, 18.239], [1.446, 5.98, 20.085], [1.608, 4.222, 23.523], [4.266, 9.472, 22.423], [5.705, 9.467, 23.951], [2.853, 0.728, 21.941], [3.604, 1.303, 14.889], [4.262, 8.405, 11.749], [0.759, 10.005, 12.919], [2.805, 8.864, 16.726], [5.292, 6.013, 16.394], [9.902, 7.485, 15.287], [4.527, 4.039, 14.913], [9.987, 6.056, 16.43], [4.007, 5.933, 15.008], [10.069, 2.766, 14.66], [10.348, 8.943, 16.295], [6.759, 9.49, 20.151], [2.416, 5.13, 14.214], [5.945, 2.214, 16.386], [1.49, 2.215, 19.613], [7.662, 5.081, 16.307], [2.264, 0.424, 13.697], [2.292, 9.598, 15.022], [0.136, 2.485, 16.382], [1.298, 7.666, 18.147], [5.067, 2.342, 14.745], [9.338, 1.005, 14.139], [1.26, 1.97, 13.811], [7.922, 0.902, 16.263], [10.454, 4.357, 13.672]]}, "structure_after_r2SCAN": {"cell_angstrom": [10.5, 10.5, 29.0], "elements": "O O Si O O Si O O O O Si Si O Si O O Si Si Si O Si O O O Si Si O O O O Si Si O O O O Si O O O O O Si O Si Si O Si O O O O Si O O O O O O O O Si O Si Si Si O O Si O O O O O Hf O O O O O O Hf Hf Hf Hf O Hf Hf O O O O O O O Hf O Hf O O O O O O Hf O Hf Hf O O Hf O Hf O O O O O Hf Hf Hf O O Hf O O O Hf O O O Hf Hf O O Hf O O O O Hf Hf O O O O O Ta O Ta O O Ta Ta O O O O O Ca Ta O O O Ta O O Ca O", "tags": "1001110011011110011100101001010001101000000101000011000101100111111101012112212121111221111122222121122112221122212211111111222211122122121122221111111111111111111111111", "positions_angstrom": [[1.356, 6.966, 9.846], [4.109, 6.675, 7.176], [1.584, 4.051, 7.699], [8.466, 3.09, 15.057], [6.851, 8.197, 12.871], [2.129, 5.603, 10.265], [2.352, 7.379, 5.422], [8.678, 5.124, 7.316], [6.311, 1.764, 8.66], [8.447, 3.443, 9.32], [1.629, 8.667, 6.143], [7.64, 8.544, 14.232], [3.489, 0.197, 12.097], [1.367, 8.496, 9.35], [9.164, -0.034, 11.678], [1.655, 8.47, 7.769], [7.398, 9.168, 8.232], [3.867, 9.633, 10.922], [9.195, 10.118, 10.124], [3.745, 5.782, 10.13], [3.836, 0.393, 6.0], [2.869, 3.189, 7.231], [0.707, 6.809, 13.784], [0.127, 3.354, 7.534], [1.291, 5.341, 13.338], [7.943, 5.652, 5.952], [7.91, 9.407, 5.132], [10.491, 9.293, 9.669], [6.96, 10.434, 7.312], [4.959, 10.156, 9.83], [5.672, 6.67, 7.595], [6.789, 10.482, 5.691], [5.194, 10.15, 5.45], [4.378, 2.043, 10.194], [6.117, 6.572, 10.964], [5.534, 3.272, 6.357], [9.865, 10.177, 13.085], [0.074, 8.82, 5.655], [6.182, 8.06, 8.291], [6.534, 6.389, 6.264], [7.602, 4.289, 5.079], [2.514, 9.981, 5.749], [3.943, 3.288, 6.001], [7.053, 1.93, 11.014], [9.007, 8.393, 5.858], [5.61, 7.416, 12.236], [3.984, 0.674, 7.606], [2.973, 6.073, 6.17], [8.116, 2.613, 6.982], [3.692, 1.853, 5.247], [7.109, 9.785, 15.014], [1.706, 4.383, 9.287], [9.042, 3.619, 7.83], [3.614, 4.779, 5.347], [7.008, 1.477, 5.046], [2.536, 9.294, 10.102], [8.846, 6.849, 5.305], [1.662, 5.278, 11.764], [8.129, 7.184, 15.075], [8.65, 8.45, 7.456], [5.913, 5.393, 8.563], [4.87, 1.044, 8.969], [8.944, 0.999, 9.302], [7.683, 2.016, 9.534], [5.554, 2.54, 11.261], [5.334, 5.433, 10.119], [4.698, 9.352, 16.571], [5.63, 4.113, 10.969], [7.038, 2.917, 5.816], [7.823, 9.333, 9.763], [1.665, 5.462, 6.921], [5.389, 2.206, 12.824], [0.719, 5.848, 23.87], [6.933, 5.854, 19.998], [2.876, 4.06, 19.694], [8.359, 7.589, 21.861], [5.639, 0.594, 22.056], [9.223, 8.809, 13.71], [8.404, 2.337, 23.815], [4.274, 9.307, 20.175], [0.714, 2.348, 23.875], [5.604, 9.38, 18.516], [2.796, 7.569, 19.807], [0.25, 5.87, 18.514], [5.482, 5.896, 18.473], [0.712, 9.351, 23.876], [7.111, 4.088, 23.443], [8.046, 7.614, 19.786], [9.517, 9.397, 20.172], [2.139, 10.111, 17.75], [4.992, 6.51, 13.438], [6.673, 7.616, 18.227], [8.359, 4.086, 21.857], [8.404, 9.334, 23.821], [5.638, 4.094, 22.053], [1.861, 7.599, 23.447], [0.389, 0.596, 22.059], [2.965, 0.484, 19.717], [3.109, 7.605, 21.86], [4.228, 2.411, 20.21], [9.741, 0.601, 18.167], [8.359, 0.586, 21.863], [5.638, 7.597, 22.055], [7.01, 0.379, 18.109], [5.551, 2.41, 18.445], [0.387, 7.598, 22.06], [4.523, 2.344, 22.342], [7.11, 7.589, 23.446], [4.464, 0.695, 18.403], [6.993, 2.326, 19.845], [1.859, 0.598, 23.45], [8.408, 5.833, 23.816], [9.774, 2.343, 22.344], [9.521, 2.392, 20.13], [5.962, 2.342, 23.87], [3.155, 9.35, 23.82], [4.219, 5.842, 20.148], [1.654, 9.331, 20.031], [8.069, 4.134, 19.76], [0.268, 9.248, 18.464], [10.677, 2.554, 18.366], [3.0, 6.99, 15.784], [4.246, 4.059, 18.225], [8.226, 0.556, 19.732], [3.11, 4.097, 21.857], [3.16, 5.849, 23.811], [3.157, 2.352, 23.818], [9.776, 5.843, 22.344], [1.421, 4.191, 18.212], [9.487, 7.609, 18.377], [4.08, 7.633, 18.234], [9.772, 9.346, 22.347], [7.108, 0.589, 23.447], [6.758, 4.227, 18.109], [5.966, 5.842, 23.867], [4.527, 5.845, 22.338], [9.496, 5.784, 20.184], [0.388, 4.093, 22.059], [9.361, 4.159, 18.159], [1.691, 5.868, 20.004], [1.864, 4.096, 23.445], [4.522, 9.346, 22.345], [5.961, 9.342, 23.873], [3.11, 0.603, 21.863], [3.705, 1.225, 14.884], [4.427, 8.366, 11.72], [0.916, 9.887, 12.856], [3.004, 8.746, 16.655], [5.5, 5.917, 16.331], [10.103, 7.388, 15.233], [4.705, 3.908, 14.95], [10.204, 5.951, 16.36], [4.184, 5.808, 14.978], [10.229, 2.655, 14.603], [10.566, 8.843, 16.235], [6.996, 9.369, 20.083], [2.609, 4.981, 14.163], [6.124, 2.054, 16.353], [1.76, 2.104, 19.53], [7.879, 4.945, 16.242], [2.409, 0.328, 13.652], [2.481, 9.461, 14.938], [0.314, 2.386, 16.313], [1.54, 7.565, 18.071], [5.208, 2.207, 14.736], [9.51, 0.871, 14.114], [1.387, 1.867, 13.721], [8.133, 0.793, 16.205], [10.604, 4.283, 13.672]]}, "run_times": ["melt and quench of 2 cells with the learned potential PET-MAD, 64 runs (169 atoms): 2,121 to 4,996 s each on 4 vCPUs (AMD EPYC, Intel Xeon).", "r²SCAN relaxation, 128 runs (169 atoms): 104 to 1,045 s each on 16 vCPUs (AMD EPYC, Intel Xeon).", "HSE06 single point, 4 runs (169 atoms): 406 to 755 s each on 16 vCPUs (AMD EPYC)."]}